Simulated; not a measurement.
{"formula": "NaIn(TeO3)2", "space_group": "Pbca", "property": "relaxed structure and ground state", "method": {"name": "PBE", "program": "VASP 6.6.1", "in_general": "The crystal is relaxed with density functional theory in VASP, a plane-wave PAW code, using PBE, a GGA functional, with spin. DFT starts from a learned potential's guess (PET-MAD or PET-OMat) where that lies near the starting structure, and from the starting structure too where the guess goes far. A few collinear magnetic orders are tried wherever a moment survives, and the relaxation keeps the starting symmetry unless such an order lowers it. All this is at 0 K, for perfectly ordered crystals, without zero-point energy, spin–orbit coupling, a Hubbard U or long-range dispersion forces. VASP gives the energies, forces and stresses, and our own optimiser moves the atoms and the cell, with the stress corrected for the finite cutoff."}, "values": {"volume_Å3_per_atom": 15.76, "density_g_per_cm3": 5.15, "formation_energy_eV_per_atom": -1.311, "band_gap_eV": 3.01, "least_direct_gap_eV": 3.01, "magnetic_order": "none"}, "structure": {"cell": {"a": 8.403, "b": 13.874, "c": 10.816}, "sites": [["Na", "8c", 0.1064, 0.1424, 0.2694], ["In", "8c", 0.2069, 0.0148, 0.0039], ["Te", "8c", 0.0312, 0.0809, 0.7194], ["Te", "8c", 0.1528, 0.747, 0.0184], ["O", "8c", 0.0002, 0.512, 0.6264], ["O", "8c", 0.0924, 0.7321, 0.6831], ["O", "8c", 0.1042, 0.5325, 0.1348], ["O", "8c", 0.1617, 0.1691, 0.0496], ["O", "8c", 0.1842, 0.5576, 0.8309], ["O", "8c", 0.2321, 0.1374, 0.4797]], "relaxed_in": "PBE", "starting_structure": "a measured one from the Crystallography Open Database", "before_relaxation": {"space_group": "Pbca", "cell": {"a": 8.265, "b": 13.568, "c": 10.673}, "sites": [["Na", "8c", 0.1225, 0.145, 0.2648], ["In", "8c", 0.2052, 0.013, 0.0023], ["Te", "8c", 0.0307, 0.0799, 0.7187], ["Te", "8c", 0.1513, 0.7446, 0.0192], ["O", "8c", 0.0008, 0.5136, 0.6263], ["O", "8c", 0.1062, 0.7336, 0.6857], ["O", "8c", 0.1076, 0.533, 0.1338], ["O", "8c", 0.1596, 0.1678, 0.0417], ["O", "8c", 0.1824, 0.5548, 0.8313], ["O", "8c", 0.2391, 0.139, 0.4761]]}}, "measured": ["Measured at 298 K: a = 8.265 Å, b = 13.568 Å and c = 10.673 Å (Bae et al., Inorganic Chemistry, 2014; COD 4341254). The relaxed volume is 5.4% larger. In the measured cell, the relaxed fractional coordinates put every atom within 0.15 Å of its measured place."], "notes_on_the_results": {"notes": ["Relaxed NaIn(TeO₃)₂: space group Pbca, 80 atoms in the primitive cell, 15.76 Å³ per atom, 5.15 g/cm³", "Neighbours: Na has 8 O at 2.45 to 3.22 Å. In has 6 O at 2.14 to 2.24 Å [InO₆ octahedron, angles 76 to 103°]. Te1 and Te2 have 3 O at 1.87 to 1.94 Å [TeO₃ trigonal pyramid]. O1 has 1 Te at 1.94 Å, 2 In at 2.22 and 2.24 Å and 1 Na at 2.79 Å. O2 has 1 Te at 1.87 Å and 2 Na at 2.47 and 3.21 Å. O3 has 1 Te at 1.92 Å, 1 In at 2.14 Å (Te–O–In 117°) and 2 Na at 2.56 and 3.22 Å. O4 and O6 have 1 Te at 1.92 to 1.93 Å, 1 In at 2.19 to 2.23 Å and 1 Na at 2.45 to 2.51 Å. O5 has 1 Te at 1.92 Å, 1 In at 2.17 Å (Te–O–In 134°) and 1 Na at 2.93 Å. The shortest Na–Te distance is 3.31 Å, Na–In 3.48 Å and In–In 3.50 Å.", "Formation energy: −1.311 eV per atom, from bcc Na (space group Im-3m), tetragonal In (space group I4/mmm), trigonal Te (space group P3_121) and O₂ molecules.", "Magnetism: no moments survive from a start with parallel spins.", "Band gap (PBE): 3.01 eV, direct, at Γ."]}, "run_times": {"this_calculation": ["The learned potential PET-MAD, first guess at the structure, which DFT may not use (80 atoms): 17 s on 4 vCPUs (AMD EPYC).", "VASP, PBE single point, 2 runs (80 atoms): 25 min (8 k-points, spin-polarised, light settings) and 34 min (24 k-points) on 32 vCPUs (AMD EPYC).", "The learned potential PET-OMat, finite-difference Hessian to precondition DFT's relaxation (80 atoms): 15 s on 4 vCPUs (Intel Xeon).", "VASP, PBE relaxation (80 atoms, 8 k-points, 5 steps): 46 min on 32 vCPUs (AMD EPYC).", "VASP, PBE single point with band energies (80 atoms, 12 k-points, bands at 57 k-points): 4.1 h on 32 vCPUs (AMD EPYC).", "Together these used 188 vCPU-hours."]}}